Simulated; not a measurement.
{"formula": "La3PdGa5O14", "space_group": "P321", "property": "band gap", "method": {"name": "HSE06, without phonons or spin–orbit coupling, but for the values that name the coupling", "program": "dft", "known_error": "We have no test on such crystals, and in our tests on nine compounds of Pd, Pt or Ir without moments, none an oxide, fluoride or chloride, HSE06 missed the measured gap by 0.3 eV on average, either way."}, "notes": ["If this gap lies between the filled and the empty d levels of Pd, excitations within that shell can absorb light far below it.", "HSE06's band edges were sought on its k-mesh, at points where the ground state's bands lie at or near their edges, and where its own levels pointed to a narrower gap. So a place that symmetry doesn't fix is usually taken from those bands, and is only rough.", "Coordinates of k are in the reciprocal axes of the conventional cell."], "values": {"band_gap_eV": 3.61, "gap_type": "indirect", "valence_top_at": "Γ", "conduction_bottom_at": "near k = (0.29, 0.35, 0.28)", "least_direct_gap_eV": 3.76, "least_direct_gap_at": "near k = (0, 0, 0.25)", "band_gap_with_spin_orbit_eV": 3.57}, "structure": {"cell": {"a": 8.23, "c": 5.162}, "sites": [["La", "3e", 0.4221, 0, 0], ["Pd", "1a", 0, 0, 0], ["Ga", "2d", "1/3", "2/3", 0.4696], ["Ga", "3f", 0.7586, 0, 0.5], ["O", "2d", "1/3", "2/3", 0.8193], ["O", "6g", 0.0814, 0.2206, 0.7615], ["O", "6g", 0.1475, 0.6905, 0.305]], "relaxed_in": "r²SCAN", "starting_structure": "a guess, made by putting other elements into another crystal's structure, and relaxing or resizing it with learned potentials"}, "ground_state": {"method": "r²SCAN", "program": "dft", "energy_above_hull_meV_per_atom": 0, "band_gap_eV": 2.27, "magnetic_order": "none"}, "notes_on_the_results": {"notes": ["The gap with spin–orbit coupling is HSE06's, less the 0.04 eV that the coupling takes from the gap in r²SCAN on this structure."]}, "run_times": {"this_property": ["HSE06 single point with band energies (23 atoms, 36 k-points, bands at 7 k-points): 73 s on 16 vCPUs (AMD EPYC).", "r²SCAN+SOC single point with band energies (23 atoms, 36 k-points, with a search for the band edges over many further k-points): 68 s on 16 vCPUs (AMD EPYC).", "Together these used 38 vCPU-minutes.", "Of these, the runs added for a study of the band edges with spin–orbit coupling (methods run: r²SCAN+SOC) used 18 vCPU-minutes.", "A calculation may also rest on runs that weren't added for it."]}}